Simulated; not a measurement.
{"formula": "KLi3Th2Se6", "space_group": "C2/m", "property": "effective masses", "method": {"name": "r²SCAN+rVV10 without spin–orbit coupling or phonons, as the bare bands' conductivity masses, averaged over each edge's carriers at 300 K", "program": "The DFT code and BoltzTraP2 26.3.1", "known_error": "We have no test on the bands of thorium, whose masses depend strongly on the functional."}, "notes": ["A carrier's mass is the harmonic mean over directions.", "The distance to the next band is the least at one k-point, among the states within 0.1 eV of the edge.", "In reality an actinide's 5f bands are much changed by spin–orbit coupling and by correlation, which are left out, so the figures for any edge that is made of them are only a rough guide.", "Coordinates of k are in the reciprocal axes of the conventional cell.", "The remaining notes are on the crystal's structure and ground state.", "The gap in r²SCAN+rVV10 is typically 20 to 30% too narrow, by our tests."], "caution": "The crystal's structure or ground state is in some doubt; see the notes after the results.", "values": {"electron_mass_mₑ": 0.92, "electron_masses_by_direction_mₑ": {"along b": 0.56, "along c": 0.7, "normal to the bc plane": 16}, "electron_density_of_states_mass_mₑ": 1.4, "effective_density_of_conduction_states_at_300_K_per_cm3": 4.2e+19, "conduction_bottom_at": "zone-boundary point k = (1, 0, 0)", "distance_to_the_next_conduction_band_eV": 0.3, "hole_mass_mₑ": 1.8, "hole_masses_by_direction_mₑ": {"along b": 1.1, "along c": 1.5, "normal to the bc plane": 15}, "hole_density_of_states_mass_mₑ": 3.8, "effective_density_of_valence_states_at_300_K_per_cm3": 1.9e+20, "valence_top_at": "zone-boundary point k = (0, 0, 0.5)", "distance_to_the_next_valence_band_eV": 0.0}, "structure": {"cell": {"a": 17.279, "b": 4.275, "c": 8.644, "beta": 99.45}, "sites": [["K", "2a", 0, 0, 0], ["Li", "2c", 0, 0, 0.5], ["Li", "4i", 0.3425, 0, 0.2102], ["Th", "4i", 0.3406, 0, 0.6731], ["Se", "4i", 0.1658, 0, 0.571], ["Se", "4i", 0.1856, 0, 0.1174], ["Se", "4i", 0.4975, 0, 0.2769]], "relaxed_in": "r²SCAN+rVV10", "starting_structure": "a calculated one from the Alexandria database"}, "ground_state": {"method": "r²SCAN+rVV10", "program": "dft", "energy_above_hull_meV_per_atom": 81, "magnetic_order": "none"}, "notes_on_the_results": {"notes": ["The remaining notes are on the crystal's structure and ground state.", "The crystal's relaxation moved far from the starting structure."]}, "run_times": {"this_property": ["r²SCAN+rVV10 single point with band energies, 6 runs (12 atoms, 36 k-points): from 9 s (bands at 50 k-points) to 48 s (bands at 320 k-points) on 16 vCPUs (Intel Xeon), summing to 2.4 min.", "BoltzTraP2, band interpolation and Boltzmann transport (12 atoms, 6 bands, 698 irreducible k-points): 17 s on 4 vCPUs (Intel Xeon).", "Together these used 39 vCPU-minutes."]}}